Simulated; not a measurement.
{"property": "formation energy and charge levels of a defect in a 2D semiconductor or insulator", "host": "monolayer MoS₂ (2H) under 4% biaxial tension", "formula": "MoS2", "defect": "an interstitial of C inside the layer", "symbol": "C_i", "series": ["Interstitials in monolayer MoS₂ under 4% biaxial tension, with what is put in changing", "C_i in monolayer MoS₂, with the biaxial strain changing"], "method": "Plane-wave PAW DFT in our DFT code, on a free-standing monolayer that repeats only in its plane, with no symmetry and no vibrations. r²SCAN+rVV10 made 119 rough relaxations in a cell of 48 sites at one k-point, from different sites, remade bonds, random moves and net spins, and from the lowest neutral shapes among 120 relaxations in a learned potential. The search had no starts from the learned potential PET-MAD. In 3,051 other cases its starts gave a neutral form over 0.1 eV (4% of a typical gap) below the other first starts' in 1.0%, and such a form of another defect in 2.4%. That test covered only neutral states. r²SCAN+rVV10 relaxed the lowest few at each charge in the main cell of 108 sites at Γ, and HSE06, which has no dispersion here, relaxed the lowest few of those, and each charge's shape at the next. r²SCAN+rVV10 also tried HSE06's lowest. rev-vdW-DF2 relaxed only r²SCAN+rVV10's lowest, or failing that HSE06's. Each of these three functionals has its own lattice, which is strained and held. Forces were brought under 0.025 eV/Å. The charges from −2 to +2 were tried. The screened hybrid is a single point on HSE06's structure. It is r²SCAN with a share of exact exchange that follows the sheet's calculated screening, from 5% at short range to 100% at long range. Spin–orbit coupling is only in the values that name it, which are single points with any moment along the normal. Each listed charge's lowest state in the main cell was tested by our DFT code's search for lower electronic states. A charged cell is corrected to a lone defect by our own form of the dielectric-slab correction (after Komsa and others, Phys. Rev. X 4, 031044), with r²SCAN+rVV10's static polarisabilities and the far atoms' potentials. VASP 6.6.1 repeated r²SCAN+rVV10's structures as single points.", "lab_check_and_known_error": "This kind missed its lab check for levels, sites and ionisation energies, and passed it for the type of doping. The levels were measured by tunnelling in Mo and W dichalcogenides on substrates, while these sheets are free, and are themselves uncertain by 0.1 to 0.35 eV. With spin–orbit shifts added, HSE06's one-electron levels missed 21 measured depths by 0.30 eV on average (14% of the gap, against a mark of 10%), mostly by being shallower, and ordered 87% of clearly different pairs rightly. Its charge transition levels missed 12 by 0.29 eV (15%), the screened hybrid's by 0.27 (14%), and both ordered only 55% rightly. HSE06 had the measured type of doping in 24 of 26 cases, and the site, shape or spin in 10 of 14, some of them measured on thicker crystals, and two hosts' ionisation energies missed by 3% on average. Before doubtful measurements were set aside those were 25 of 29, 10 of 15 and, for three hosts, 6%. No formation energy was checked against a measurement. In r²SCAN+rVV10, and mostly in Mo and W dichalcogenides, a cell about twice as large moved formation energies and levels by 0.02 eV on average (under 1% of the mean energy or gap), though a shallow carrier's can move by 0.2. In that functional VASP repeated 49 formation energies to 0.02 eV on average (0.7% of their mean size), and 99 levels to under 0.01 eV (0.3% of the gap). In 59 cases from across this kind, a search with three times the starts found an HSE06 state that was over 0.1 eV lower (4% of a typical gap) at 10 of 195 charges, by up to 0.85 eV, though at none in a Mo or W dichalcogenide.", "definitions": "A defect counts as named while its guests stay near their sites and no other atom leaves its own by most of a bond. Other defects of the same atoms, such as swaps, weren't searched in full. Charge transition levels are thermodynamic, between the lowest shapes and spins found at each charge, and include the weakly screened energy of charging a sheet in vacuum. Of the band gaps, only the screened hybrid's and G₀W₀'s have that energy too, so a level just beyond another method's edge (a negative depth) can be inside a free sheet's gap. The screened hybrid's depths can be a few tenths of an eV too large, as its gap is mostly wider than G₀W₀'s and lacks spin–orbit coupling. A substrate or a dielectric would narrow the gap, and make donors and acceptors shallower. A carrier spreads over the cell if its mean weight on the outer half of the atoms is over 60% of that on all. A charge that is only such a carrier isn't counted, and a method that doesn't hold a charge has no value for its levels. A defect that is positive at mid-gap acts as a donor, and one that is negative as an acceptor, while a neutral one may still be a deep trap. There two charges are given where a level lies within 0.1 eV, and a neutral defect's spread carrier counts as given up. The screening length is 2π times the in-plane polarisability. One-electron levels are Kohn–Sham eigenvalues above that method's valence band, aligned by the far atoms with no charge correction. They're among the ten bands on either side of the last filled one, less those that spread over the cell. Without spin or spin–orbit coupling each holds two electrons. HSE06's solid reservoirs have r²SCAN+rVV10's cells, which are scaled to its own minimum unless they hold layers, chains or molecules. In a limit that is rich in one of the host's elements, the monolayer sets the other's, and no further compound is considered. A method in which the monolayer is unstable against its elements has no such limits. Heights count from the bent sheet, and nearest atoms are in Å from the defect's middle, with z along the normal. Moments are Hirshfeld's. A small v is a vacancy.", "notes": ["In HSE06 and r²SCAN+rVV10 neutral C_i is metastable, since the same atoms are lower as another defect, which is described at the end. No barrier between them was calculated, and no other neutral value is of that form.", "C_i(-1) has opposed moments in HSE06, which favours them, so it may be a broken-symmetry stand-in for the true spin state. Its largest moment is 0.9 μB there, and 0.6 in r²SCAN+rVV10.", "In HSE06 the level to the charge +2 lies well inside the valence band, and isn't listed.", "In HSE06 the level to the charge -2 lies well inside the conduction band, and isn't listed.", "In the screened hybrid the charge +1 is stable over less than 0.15 eV, which is within the method's error."], "host_values": {"lattice_constants_Å": {"HSE06": [3.276], "r²SCAN+rVV10": [3.299], "rev-vdW-DF2": [3.297]}, "bonds_in_HSE06_Å": {"Mo–S": [2.42]}, "band_gap_eV": {"HSE06": 1.29, "screened hybrid": 1.76, "r²SCAN+rVV10": 0.88, "rev-vdW-DF2": 0.9, "r²SCAN+rVV10 with spin–orbit coupling": 0.88}, "valence_band_from_the_vacuum_eV": {"HSE06": -6.16, "screened hybrid": -6.36, "r²SCAN+rVV10": -5.9, "rev-vdW-DF2": -5.94, "r²SCAN+rVV10 with spin–orbit coupling": -5.9}, "static_screening_length_in_r²SCAN+rVV10_Å": 46.4, "formation_energy_eV_per_formula_unit": {"HSE06": -2.77, "r²SCAN+rVV10": -2.63, "rev-vdW-DF2": -2.54}}, "formation_energy_when_neutral_eV": {"caution": "Some of these results are doubtful; see the notes after them.", "from graphite": {"HSE06": 4.15, "r²SCAN+rVV10": 4.1, "rev-vdW-DF2": 3.88, "r²SCAN+rVV10 in VASP": 4.1}, "notes_on_the_results": {"caution": ["At the charge 0 the same atoms were 0.8 eV lower as another defect, in HSE06, which isn't counted."]}}, "energy_released_as_the_free_neutral_atom_joins_the_sheet_eV": {"HSE06": 3.54, "r²SCAN+rVV10": 3.61, "rev-vdW-DF2": 3.93}, "charge_with_the_Fermi_level_at_mid_gap": {"HSE06": "0", "screened hybrid": "0", "r²SCAN+rVV10": "0", "rev-vdW-DF2": "0"}, "charges_stable_within_the_gap": {"HSE06": [0], "screened hybrid": [1, 0]}, "charge_transition_levels": [{"transition": "(+1/0)", "caution": "Some of these results are doubtful; see the notes after them.", "from_the_vacuum_eV": {"HSE06": -6.22, "screened hybrid": -6.23, "r²SCAN+rVV10": -6.23, "rev-vdW-DF2": -6.33, "r²SCAN+rVV10 with spin–orbit coupling": -6.22, "r²SCAN+rVV10 in VASP": -6.24}, "above_the_valence_band_eV": {"HSE06": -0.07, "screened hybrid": 0.13, "r²SCAN+rVV10": -0.32, "rev-vdW-DF2": -0.39, "r²SCAN+rVV10 with spin–orbit coupling": -0.32}, "below_the_conduction_band_eV": {"HSE06": 1.36, "screened hybrid": 1.63, "r²SCAN+rVV10": 1.2, "rev-vdW-DF2": 1.3, "r²SCAN+rVV10 with spin–orbit coupling": 1.2}, "notes_on_the_results": {"caution": ["At the charge +1 the same atoms were 0.8 eV lower as another defect, in r²SCAN+rVV10's rough search, which isn't counted. At the charge 0 the same atoms were 0.8 eV lower as another defect, in HSE06, which isn't counted."]}}, {"transition": "(0/-1)", "caution": "Some of these results are doubtful; see the notes after them.", "from_the_vacuum_eV": {"HSE06": -4.61, "screened hybrid": -4.45, "r²SCAN+rVV10": -4.56, "rev-vdW-DF2": -4.34, "r²SCAN+rVV10 with spin–orbit coupling": -4.56, "r²SCAN+rVV10 in VASP": -4.56}, "above_the_valence_band_eV": {"HSE06": 1.55, "screened hybrid": 1.91, "r²SCAN+rVV10": 1.34, "rev-vdW-DF2": 1.6, "r²SCAN+rVV10 with spin–orbit coupling": 1.34}, "below_the_conduction_band_eV": {"HSE06": -0.26, "screened hybrid": -0.16, "r²SCAN+rVV10": -0.46, "rev-vdW-DF2": -0.69, "r²SCAN+rVV10 with spin–orbit coupling": -0.46}, "notes_on_the_results": {"caution": ["At the charge -1 the carrier is lower when spread over the cell in r²SCAN+rVV10, where a higher state that holds it is counted. At the charge 0 the same atoms were 0.8 eV lower as another defect, in HSE06, which isn't counted. At the charge -1 the same atoms were 1.4 eV lower as another defect, in r²SCAN+rVV10's rough search, which isn't counted."]}}], "agreement_of_the_methods": "HSE06, r²SCAN+rVV10 and rev-vdW-DF2 agree on the sign of the formation energy from the elements, and span 0.27 eV, or 7% of the largest. HSE06, screened hybrid, r²SCAN+rVV10 and rev-vdW-DF2 agree on its charge at mid-gap. From the vacuum, the 4 functionals' (+1/0) levels span 0.11 eV, or 9% of HSE06's gap. From the vacuum, the 4 functionals' (0/-1) levels span 0.27 eV, or 21% of HSE06's gap.", "states": [{"charge": 1, "method": "HSE06", "net_spin_μB": 1, "structure": "One C lies in the sheet's middle plane, in a hollow, with 2 S at 1.94 Å and 3 Mo at 2.02 (×2) and 2.32 Å.", "largest_moments_μB": ["Mo 0.33", "Mo 0.33", "Mo 0.24", "Mo 0.08", "C 0.07"], "Bader_charges_e": ["C -0.69"], "one_electron_levels_in_the_gap_eV": {"HSE06": ["0.01: up, filled, 65% on Mo, 25% on S, 9% on C", "0.91: down, empty, 71% on Mo, 22% on S, 7% on C"], "r²SCAN+rVV10 with spin–orbit coupling": ["0.02: filled", "0.45: empty"]}, "charge_correction_eV": 0.73, "nearest_atoms": ["C 0.00 0.00 0.00", "S 1.13 0.65 1.44", "S 1.13 0.65 -1.44", "Mo 1.45 -1.41 0.00", "Mo -0.50 1.95 0.00", "Mo -2.01 -1.16 0.00", "S -0.35 -2.24 1.52", "S -0.35 -2.24 -1.52", "S -2.12 0.82 1.52", "S -2.12 0.82 -1.52", "Mo 2.84 1.64 0.00"]}, {"charge": 0, "method": "HSE06", "net_spin_μB": 0, "structure": "One C lies in the sheet's middle plane, in a hollow, with 3 Mo at 2.06 Å.", "Bader_charges_e": ["C -0.62"], "one_electron_levels_in_the_gap_eV": {"HSE06": [], "r²SCAN+rVV10 with spin–orbit coupling": []}, "nearest_atoms": ["C 0.00 0.00 0.00", "Mo 0.00 2.06 0.00", "Mo 1.78 -1.03 0.00", "Mo -1.78 -1.03 0.00", "S 1.68 0.97 1.50", "S 1.68 0.97 -1.50", "S 0.00 -1.94 1.50", "S 0.00 -1.94 -1.50", "S -1.68 0.97 1.50", "S -1.68 0.97 -1.50"], "next_states_found": [{"higher_by_eV": {"HSE06": 0.52}, "net_spin_μB": 2, "structure": "One C lies 0.43 Å from the sheet's middle plane, bridging two atoms, with 2 S at 1.72 and 1.86 Å and 2 Mo at 1.98 and 2.10 Å. Of the host's atoms, these have drawn apart: Mo–S from 2.42 to 3.45 Å. Its moments are opposed (a broken-symmetry state), so this isn't a true gap between multiplets."}]}, {"charge": -1, "method": "HSE06", "net_spin_μB": 1, "structure": "One C lies 0.45 Å from the sheet's middle plane, in a hollow, with 2 S at 1.74 and 1.86 Å and 2 Mo at 2.00 and 2.07 Å. Of the host's atoms, these have drawn apart: Mo–S from 2.42 to 3.46 Å.", "largest_moments_μB": ["Mo 0.93", "Mo 0.65", "Mo -0.48", "Mo -0.39", "S 0.05"], "Bader_charges_e": ["C -0.65"], "one_electron_levels_in_the_gap_eV": {"HSE06": ["0.23 (×2): up, filled, 69% on Mo, 28% on S", "0.01: down, filled, 66% on Mo, 34% on S", "0.33: down, filled, 70% on Mo, 26% on S"], "r²SCAN+rVV10 with spin–orbit coupling": ["0.05: filled", "0.26: filled", "0.35: filled", "0.41: filled"]}, "charge_correction_eV": 0.64, "nearest_atoms": ["C 0.00 0.00 -0.50", "S 0.53 -1.06 -1.77", "S 0.17 -0.80 1.18", "Mo -1.78 0.61 0.19", "Mo 2.04 0.05 -0.18", "Mo 0.35 -2.86 -0.14", "S 1.75 2.11 -1.54", "S -1.60 2.31 -1.47", "Mo 0.06 3.19 0.02", "S 1.76 2.00 1.37", "S -3.13 -0.66 -1.43", "S -1.55 2.42 1.66"], "next_states_found": [{"higher_by_eV": {"HSE06": 0.25}, "net_spin_μB": 3, "structure": "One C lies in the sheet's middle plane, bridging two atoms, with 2 S at 1.78 Å and 2 Mo at 2.05 and 2.12 Å. Of the host's atoms, these have drawn together: Mo–Mo from 3.28 to 2.82 Å. Of the host's atoms, these have drawn apart: Mo–S from 2.42 to 3.22 Å (×2). Its moments are opposed (a broken-symmetry state), so this isn't a true gap between multiplets."}, {"higher_by_eV": {"HSE06": 0.33}, "net_spin_μB": 1, "structure": "One C lies in the sheet's middle plane, bridging two atoms, with 2 S at 1.78 Å and 2 Mo at 2.09 and 2.17 Å. Of the host's atoms, these have drawn together: Mo–Mo from 3.28 to 2.79 Å and Mo–Mo from 3.28 to 2.88 Å. Of the host's atoms, these have drawn apart: Mo–S from 2.42 to 3.30 Å (×2). Its moments are opposed (a broken-symmetry state), so this isn't a true gap between multiplets."}]}], "lowest_neutral_shapes_of_the_search": [{"method": "r²SCAN+rVV10, roughly, in the small cell", "above_the_lowest_eV": 0.0, "net_spin_μB": 0, "structure": "One C lies in the sheet's middle plane, in a hollow, with 3 Mo at 2.07 Å."}, {"method": "r²SCAN+rVV10, roughly, in the small cell", "above_the_lowest_eV": 0.41, "net_spin_μB": 0, "structure": "One C lies 0.49 Å from the sheet's middle plane, in a hollow, with 2 S at 1.74 and 1.98 Å and 2 Mo at 2.00 and 2.05 Å. Of the host's atoms, these have drawn apart: Mo–S from 2.44 to 3.44 Å."}, {"method": "r²SCAN+rVV10, roughly, in the small cell", "above_the_lowest_eV": 1.18, "net_spin_μB": 0, "structure": "One C lies 1.08 Å from the sheet's middle plane, bridging two atoms, with 2 S at 1.75 Å and 1 Mo at 2.03 Å. Of the host's atoms, these have drawn apart: Mo–S from 2.44 to 3.16 Å and Mo–S from 2.44 to 3.24 Å."}], "the_same_neutral_atoms_as_another_defect": {"lower_by_eV": {"HSE06": 0.77, "r²SCAN+rVV10": 0.83}, "method": "HSE06", "net_spin_μB": 0, "structure": "One S lies 0.96 Å outwards and 0.70 Å sideways from a site of S, with 1 C at 1.66 Å and 1 Mo at 2.59 Å. From it, that site's other neighbours are 2 Mo at 3.44 Å. One C lies 0.41 Å inwards and 0.21 Å sideways from a site of S, with 1 S at 1.66 Å and 3 Mo at 2.12 (×2) and 2.25 Å."}, "run_times": ["r²SCAN+rVV10 single point in our DFT code (48 atoms): 20 s on 4 vCPUs (AMD EPYC).", "r²SCAN+rVV10 rough relaxations of the search, up to eight in turn, in our DFT code, 28 runs (49 atoms): 34 to 1,559 s each on 4 vCPUs (AMD EPYC 9755).", "relaxations with a learned potential, and not DFT (49 atoms): 6 s on one shared H100.", "r²SCAN+rVV10 single point in our DFT code, 7 runs (108 to 109 atoms): 23 to 144 s each on 16 vCPUs (AMD EPYC, AMD EPYC 9755).", "r²SCAN+rVV10 relaxation in our DFT code, 18 runs (109 atoms): 70 to 338 s each on 16 vCPUs (AMD EPYC 9755, Intel Xeon 6975P-C).", "HSE06 single point in our DFT code (108 atoms): 11 s on one H200.", "HSE06 relaxation in our DFT code, 17 runs (109 atoms): 12 to 28 s each on one H100.", "r²SCAN+rVV10 search for a lower electronic state in our DFT code, 6 runs (109 atoms): 358 to 1,769 s each on 16 vCPUs (AMD EPYC 9755, Intel Xeon 6975P-C).", "HSE06 search for a lower electronic state in our DFT code, 6 runs (109 atoms): 34 to 123 s each on one H100.", "screened hybrid single point in our DFT code (108 atoms): 22 s on one H200.", "screened hybrid single point with a search for a lower electronic state in our DFT code, 5 runs (109 atoms): 33 to 124 s each on one H100.", "rev-vdW-DF2 single point in our DFT code (108 atoms): 31 s on 16 vCPUs (AMD EPYC).", "rev-vdW-DF2 relaxation with a search for a lower electronic state in our DFT code, 5 runs (109 atoms): 110 to 322 s each on 16 vCPUs (AMD EPYC 9755).", "r²SCAN+rVV10 spin–orbit single point in our DFT code (108 atoms): 16 s on one H200.", "r²SCAN+rVV10 spin–orbit single point with a search for a lower electronic state in our DFT code, 5 runs (109 atoms): 16 to 35 s each on one H100."]}